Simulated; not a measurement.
{"formula": "NiPd2", "space_group": "Immm", "property": "relaxed structure and formation energy", "method": {"name": "r²SCAN", "program": "dft", "known_error": "On magnetic metals in our tests, it missed measured formation enthalpies by 0.08 eV per atom and volumes by 2% on average. Its competing phases and elements may have used any of our builds. Put on one zero, their energies agreed within 0.13 meV per atom in nine of ten, but about one magnetic run in fifty ended in another state."}, "notes": ["A learned potential took the relaxation's first steps, and DFT finished it. No distortion of lower symmetry was looked for, except any that an order of spins or orbitals brings, so the crystal may be unstable against one.", "The hull is built from a list of measured and predicted phases of these elements, in the same method. Most of those were relaxed by a learned potential and then loosely by DFT, which in a few left the potential's cell as it was.", "In our tests the cohesive energies of 22 transition metals missed by 0.4 eV per atom on average, and a compound carries its elements' errors in proportion.", "The states at the Fermi level are averaged over about 0.1 eV.", "The formation energy is relative to ferromagnetic fcc Ni and fcc Pd (ferromagnetic in r²SCAN, unlike the real metal; the moments lower that metal by about 10 meV per Pd atom).", "r²SCAN can give a metal moments that are too large, or that the real one lacks, and can choose the wrong order."], "caution": "Some of these results are doubtful; see the notes after them.", "structure": {"cell": {"a": 2.726, "b": 3.649, "c": 8.311}, "sites": [["Ni", "2a", 0, 0, 0], ["Pd", "4i", 0, 0, 0.34]], "relaxed_in": "r²SCAN", "before_relaxation": {"source": "a calculated one from the Alexandria database", "space_group": "Immm", "cell": {"a": 2.744, "b": 3.723, "c": 8.289}, "sites": [["Ni", "2a", 0, 0, 0], ["Pd", "4i", 0, 0, 0.3386]]}}, "values": {"formation_energy_eV_per_atom": 0.014, "energy_above_hull_meV_per_atom": 34, "cohesive_energy_eV_per_atom": 4.27, "band_gap_eV": 0.0, "states_at_fermi_level_per_eV_per_atom": 0.79, "unenhanced_sommerfeld_coefficient_mJ_per_K2_per_mol_of_atoms": 1.87, "density_g_per_cm3": 10.91, "volume_Å3_per_atom": 13.78, "magnetic_order": "ferromagnetic", "kind_of_order_is_decided_in_this_method": true, "net_moment_μB_per_formula_unit": 1.59, "dimensions_of_bonding": 3, "is_polar": false, "nearest_neighbours_Å": {"Ni–Pd": 2.64}, "neighbours": {"Ni": "10 Pd (8 at 2.64 and 2 at 2.83 Å) and 2 Ni at 2.73 Å [cuboctahedron]", "Pd": "5 Ni (4 at 2.64 and 1 at 2.83 Å) and 7 Pd (1 at 2.66, 4 at 2.72 and 2 at 2.73 Å) [cuboctahedron]"}, "lowest_mixture_of_other_formulas": [{"formula": "NiPd3", "space_group": "P4/mmm", "share_of_atoms": 0.889, "formation_energy_eV_per_atom": -0.023, "structure_is_by_analogy": true}, {"formula": "Ni", "share_of_atoms": 0.111}], "energy_above_that_mixture_meV_per_atom": 34}, "notes_on_the_results": {"notes": ["Another structure of this formula, one from Alexandria in space group I4/mmm, lies 30 meV per atom below the crystal. That structure has a formation energy of −0.017 eV per atom and 13.6 Å³ per atom, and is listed with 3 atoms in its primitive cell. On its own mesh of k-points, that structure's gap is zero in r²SCAN.", "In its magnetic order, a distortion strains the crystal by up to 0.7% and shifts atoms by up to 0.02 Å, which is averaged out in the structure that is given.", "The search for the ground state has two passes, and its times and messages cover both. That descent is used where it ends clearly lower. The competing phases had no such descent, so a magnetic one may have a lower state too, which would raise the crystal against it.", "The filling of the orbitals can lower the symmetry, and so split sites and k-points that would be equivalent. The space group, polarity and names of k-points here are those of the structure with any slight distortion averaged out. To within 0.01 Å, the relaxed atoms themselves have the space group C2/m."]}, "run_times": {"relaxation_and_ground_state": ["The learned potential PET-OMat, first guess at the structure, which DFT may not use (3 atoms): 10 s on 4 vCPUs (AMD EPYC).", "r²SCAN single point, 18 runs: from 6 s (3 atoms, 1,125 k-points, light settings) to 2.2 min (12 atoms, 288 k-points, spin-polarised, light settings) on 4 vCPUs, summing to 14 min.", "r²SCAN single point, 2 runs (12 atoms, spin-polarised): 25 s (288 k-points, light settings) and 86 s (576 k-points) on 16 vCPUs (AMD EPYC).", "r²SCAN relaxation (3 atoms, 960 k-points, spin-polarised, 5 steps): 1.7 min on 4 vCPUs (AMD EPYC).", "r²SCAN relaxation (3 atoms, 5,184 k-points, spin-polarised, 10 steps): 3.7 min on 16 vCPUs (AMD EPYC).", "r²SCAN single point, 4 runs (spin-polarised, light settings): from 25 s (3 atoms, 1,125 k-points) to 54 s (6 atoms, 576 k-points) on 4 vCPUs (AMD EPYC), summing to 2.3 min.", "r²SCAN single point, 3 runs (12 atoms, 288 k-points, spin-polarised, light settings): 25 to 52 s each on 16 vCPUs (AMD EPYC), summing to 1.9 min.", "r²SCAN relaxation, 5 runs (spin-polarised): from 15 s (6 atoms, 1,050 k-points, 5 steps) to 7.5 min (12 atoms, 1,296 k-points, 5 steps) on 16 vCPUs, summing to 9.4 min.", "r²SCAN relaxation, 7 runs (spin-polarised): from 35 s (6 atoms, 432 k-points, 6 steps) to 5.8 min (3 atoms, 5,184 k-points, 5 steps) on 4 vCPUs (Intel Xeon), summing to 14 min.", "r²SCAN single point with band energies, 2 runs (3 atoms, 5,184 k-points, bands at 676 k-points, spin-polarised): 1.7 to 1.8 min each on 4 vCPUs (Intel Xeon).", "Together these used 6.9 vCPU-hours."]}}